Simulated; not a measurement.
{"formula": "Ba3PtAu2", "space_group": "Cmmm", "property": "orbital make-up of the electronic states", "method": {"name": "r²SCAN, with Löwdin's projections of the states", "program": "our DFT code", "known_error": "In our tests on 61 crystals, our DFT code and VASP agreed within 0.05 eV on a centre and 1 point on a share nine times in ten, but another choice of orbitals often changes a share by 10 to 60% of itself, and typically moves a centre by 0.1 eV, or by 0.3 for an early metal's d and 0.7 for a metal's p."}, "notes": ["Our DFT code projects the states on free atoms' orbitals, made orthogonal by Löwdin's method, and our own script averages over energy, so counts and shares are approximate.", "A shell's centre is the mean energy of the middle 80% of its filled states, over all its element's atoms, and its marks are the means around their 10% and 90% points. Its count includes its share of the bonds, so a formally empty shell has one too.", "Energies are from the Fermi level, and states are counted down to −12 eV, or −17 for Ba 5p. A shell may have gaps between its marks, so its centre is a mean and needn't be a level. Weight in a distant band can pull a mark far out, and the centre too.", "Densities of states are of both spins, and are converged to about 5%, except beside narrow peaks and in dips. Those at the Fermi level are averaged over about 0.1 eV, so beside a steep edge they take in its tail.", "The rest of the states lies in shells that aren't named, such as most elements' outer s, or in no orbital, as between the atoms. Most metals' empty p shells aren't projected on, so their neighbours' counts and shares take in part of that weight.", "The empty d shell of Ba is projected on for the shares, and not for the counts.", "The d shell of Ba is wide enough to take in part of the neighbours' states, so its weight at the Fermi level can be too high.", "These states are calculated without spin–orbit coupling, which would split Au 5d, Ba 5p and Pt 5d."], "values": {"filled_shells": {"Ba 5p": {"electrons_per_atom": 6.0, "centre_eV": -14.22, "lower_mark_eV": -14.6, "upper_mark_eV": -13.8}, "Pt 5d": {"electrons_per_atom": 9.5, "centre_eV": -2.64, "lower_mark_eV": -3.1, "upper_mark_eV": -2.2}, "Au 5d": {"electrons_per_atom": 9.8, "centre_eV": -4.65, "lower_mark_eV": -4.9, "upper_mark_eV": -4.2}}, "states_at_the_fermi_level_per_eV_per_atom": 0.55, "mean_states_per_eV_per_atom_in_ranges_from_the_fermi_level": {"−1.5 to 0 eV": 0.22, "−0.3 to 0 eV": 0.5, "0 to 0.3 eV": 0.7, "0 to 1.5 eV": 0.73}, "shares_at_the_fermi_level_percent": {"Ba 5d": 65, "Pt 5d": 4, "Au 5d": 2, "the rest": 29}, "states_at_the_fermi_level_per_eV_per_atom_of_its_element": {"Ba 5d": 0.72, "Pt 5d": 0.12, "Au 5d": 0.036}}, "structure": {"cell": {"a": 5.558, "b": 16.636, "c": 7.862}, "sites": [["Ba", "4k", 0, 0, 0.2442], ["Ba", "8n", 0, 0.3294, 0.2381], ["Pt", "4i", 0, 0.1621, 0], ["Au", "2b", 0.5, 0, 0], ["Au", "2c", 0.5, 0, 0.5], ["Au", "4j", 0, 0.1662, 0.5]], "relaxed_in": "r²SCAN", "starting_structure": "a calculated one from the Alexandria database"}, "ground_state": {"method": "r²SCAN", "program": "our DFT code", "energy_above_hull_meV_per_atom": 33, "magnetic_order": "none"}, "notes_on_the_results": {"notes": ["Within 1.5 eV of the Fermi level the density of states, per eV and atom and averaged over about 0.1 eV, is highest (1.04) at the upper end of that range. Unaveraged, it is under 0.002, as in a gap or a very light band, from about −1.63 to −1.43 eV."]}, "run_times": {"this_property": ["Our DFT code, r²SCAN single point with density of states, 2 runs (12 atoms, 245 k-points, 1,521-point k-mesh for the density of states): 58 s to 2.5 min each on 16 vCPUs.", "Of these, the runs added for the analysis of the shells (methods run: r²SCAN) used 15 vCPU-minutes.", "Of these, the runs added for the analysis of the Fermi level (methods run: r²SCAN) used 39 vCPU-minutes.", "A calculation may also rest on runs that weren't added for it."]}}